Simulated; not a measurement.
{"material": "amorphous P₁₀Te₉₀", "nominal_atomic_percent": {"P": 10.0, "Te": 90.0}, "how_its_cells_were_made": "A learned potential (a NEP) cooled 6 melts of about 100 atoms (starting temperature 1200 K) at 0.7 to 2.1 K/ps, under 0.3 GPa, and another, PET-MAD, annealed them. VASP, in r²SCAN+rVV10 without spin, then relaxed each glass's atoms and volume at 0 K. The melts were cooled under a load, which was chosen to bring six trial glasses near their measured densities. So fast a quench leaves more disorder than a real glass has, and the composition may really crystallise or unmix.", "cell": "Number 3 of 6. One cell's values scatter about the glass's.", "atoms_in_the_cell": {"P": 10, "Te": 90}, "structure": {"method": "A learned potential's quench, last relaxed in r²SCAN+rVV10 by our DFT code.", "cubic_cell_side_angstrom": 15.195, "positions_angstrom": {"P": [[5.38, 8.96, 2.27], [3.55, 3.71, 2.88], [4.1, 5.66, 3.86], [6.88, 7.54, 3.24], [6.04, 5.55, 2.76], [3.29, 4.83, 0.97], [2.71, 6.6, 2.33], [5.31, 5.83, 0.69], [15.09, 9.34, 9.67], [4.12, 7.7, 0.99]], "Te": [[10.96, 8.52, 2.4], [14.46, 8.46, 12.03], [13.72, 6.05, 4.65], [14.92, 2.94, 7.96], [11.97, 4.49, 6.26], [2.4, 15.15, 11.39], [3.03, 11.0, 8.27], [7.76, 3.86, 5.34], [0.12, 6.28, 14.98], [8.54, 13.76, 14.6], [2.31, 5.55, 13.41], [1.32, 15.15, 2.98], [11.91, 7.27, 10.49], [10.57, 1.88, 7.8], [9.83, 4.12, 13.89], [1.14, 12.41, 1.55], [9.79, 12.82, 1.8], [5.6, 10.72, 6.38], [0.67, 6.03, 7.53], [9.3, 7.91, 12.94], [7.73, 5.63, 12.85], [5.67, 8.2, 12.42], [14.34, 14.13, 5.87], [4.55, 8.24, 5.72], [0.48, 9.6, 0.87], [13.8, 3.57, 12.47], [1.14, 3.73, 3.63], [2.18, 2.54, 12.88], [8.18, 9.71, 9.63], [7.41, 13.09, 3.31], [14.48, 12.89, 13.64], [13.49, 7.98, 8.25], [5.18, 14.19, 5.5], [5.05, 2.34, 13.69], [1.65, 12.09, 12.49], [11.56, 6.47, 13.64], [13.59, 12.32, 3.2], [2.56, 2.55, 6.12], [12.69, 2.22, 4.03], [5.39, 14.1, 8.65], [11.1, 11.66, 4.56], [12.49, 6.19, 2.17], [5.22, 11.0, 11.76], [11.37, 13.77, 6.39], [2.79, 8.49, 9.56], [14.99, 3.71, 1.01], [7.89, 0.97, 7.99], [5.8, 2.99, 10.83], [8.64, 11.42, 13.06], [5.41, 7.52, 9.76], [11.52, 15.01, 13.5], [4.9, 1.62, 4.19], [14.32, 11.65, 9.22], [14.11, 0.82, 12.71], [11.04, 10.53, 13.99], [4.67, 11.38, 14.61], [1.68, 9.43, 13.33], [14.7, 0.09, 8.39], [8.08, 1.14, 11.22], [13.09, 4.15, 9.83], [9.67, 5.79, 5.17], [2.51, 14.87, 8.37], [10.59, 2.6, 10.54], [6.99, 4.19, 8.33], [10.46, 13.25, 10.04], [2.9, 3.71, 10.14], [10.36, 0.84, 4.47], [8.61, 13.41, 7.79], [3.92, 12.54, 2.18], [7.91, 10.68, 4.62], [7.92, 1.79, 14.05], [14.32, 9.68, 3.62], [3.33, 4.88, 7.33], [10.79, 10.66, 9.18], [12.68, 11.66, 11.78], [8.85, 7.88, 7.6], [4.48, 14.75, 0.32], [8.87, 2.84, 2.82], [9.28, 5.64, 9.21], [5.02, 14.08, 11.5], [0.88, 10.39, 6.57], [11.28, 1.52, 0.43], [6.82, 9.77, 0.33], [2.23, 9.13, 4.43], [6.74, 1.18, 1.97], [8.66, 7.31, 1.43], [2.34, 13.81, 5.67], [1.17, 5.93, 10.72], [2.33, 1.33, 0.74], [13.64, 0.68, 1.81]]}}, "density": {"method": "The volume that VASP's r²SCAN+rVV10 gave after the learned potential's quench.", "known_error": "It was about 4% under the measured density in 32 chalcogenide glasses and films.", "g_per_cm3": 5.58}, "thermal_conductivity": {"method": "Calculated by the harmonic theory of Allen and Feldman, in r²SCAN+rVV10 without spin, by our plane-wave PAW DFT code. That relaxed the cell's atoms again at its volume, to 0.003 eV/Å, and found its force constants by perturbation theory, at 300 eV and Γ. They were interpolated to 4×4×4 wavevectors. The long-ranged forces of the Born charges are left out in this cell, where the filled and empty levels at that k-point, which may be a defect's, lie within 0.5 eV, and the levels there are smeared by 0.05 eV. A mode's diffusivity sums its couplings to the others by the heat flux, and we gave that sum's delta function a Gaussian's standard deviation of 0.26 meV, which is four spacings of the lower half of the modes. The modes have Bose–Einstein statistics, and the structure is frozen at every temperature. Anharmonicity, the long free paths of sound waves, any electrons' heat and a film's interfaces are left out.", "known_error": "It usually reads low, and it failed its check on changes. For about 35 chalcogenide glasses and films at room temperature, it gave a median of about 0.75 of the measured value, and 0.6 to 1.15 for eight in ten. Most bulk selenides read about 0.7, as did Ge₂Sb₂Te₅, the best-measured film, while one laboratory's films and two Te-rich glasses mostly read high. It followed the changes among bulk Ge–Ga–Se glasses, but among like tellurides it did worse than assuming none. Other temperatures are unchecked, and many such glasses soften or crystallise below 600 K.", "cautions": ["Some of these results are doubtful; see the notes after them."], "at_300_k_w_per_m_k": 0.152, "along_x_y_and_z_at_300_k_w_per_m_k": [0.172, 0.14, 0.145], "by_temperature_w_per_m_k": {"100 K": 0.144, "150 K": 0.149, "200 K": 0.151, "250 K": 0.152, "300 K": 0.152, "400 K": 0.153, "500 K": 0.153, "600 K": 0.153}, "notes_on_the_results": {"cautions": ["In this cell, some interpolated modes away from Γ are imaginary, and are left out.", "In this cell, halving or doubling the Gaussian changes the value at 100 K by 11%."]}}, "notes_on_the_results": {"remarks": ["2 of the 6 melts showed Bragg peaks at first, and ended amorphous only when cooled again, faster."]}, "run_times": ["r²SCAN+rVV10 relaxation, perturbation theory and Allen–Feldman sums in our DFT code (100 atoms): 3,643 s on 16 vCPUs (AMD EPYC)."]}